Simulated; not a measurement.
{"formula": "SrOsO5", "space_group": "Cc", "property": "effective masses", "method": {"name": "r²SCAN without spin–orbit coupling or phonons, as the bare bands' conductivity masses, averaged over each edge's carriers at 300 K", "program": "The DFT code and BoltzTraP2 26.3.1"}, "notes": ["A carrier's mass is the harmonic mean over directions.", "The distance to the next band is the least at one k-point, among the states within 0.1 eV of the edge.", "Spin–orbit coupling on its heavy atoms can change the masses markedly.", "Coordinates of k are in the reciprocal axes of the conventional cell.", "The remaining notes are on the crystal's structure and ground state.", "The gap in r²SCAN is typically 20 to 30% too narrow, by our tests."], "caution": "Some of these results are doubtful; see the notes after them.", "structure": {"cell": {"a": 6.154, "b": 8.93, "c": 7.471, "beta": 100.1}, "sites": [["Sr", "4a", 0, 0.1173, 0], ["Os", "4a", 0.0036, 0.484, 0.2166], ["O", "4a", 0.0026, 0.404, 0.0005], ["O", "4a", 0.1037, 0.3268, 0.354], ["O", "4a", 0.2264, 0.0607, 0.7497], ["O", "4a", 0.2815, 0.4412, 0.7656], ["O", "4a", 0.4072, 0.1683, 0.1547]], "relaxed_in": "r²SCAN", "starting_structure": "a calculated one from the Alexandria database"}, "values": {"electron_mass_mₑ": 2.5, "electron_masses_by_direction_mₑ": {"at 17° from the normal to the bc plane": 1.4, "along b": 3.2, "at 17° from c": 5.4}, "electron_density_of_states_mass_mₑ": 2.4, "effective_density_of_conduction_states_at_300_K_per_cm3": 9.1e+19, "conduction_bottom_at": "Γ", "distance_to_the_next_conduction_band_eV": 0.14, "hole_mass_mₑ": 7.3, "hole_masses_by_direction_mₑ": {"at 3° from the normal to the bc plane": 3.2, "at 3° from c": 16, "along b": 33}, "hole_density_of_states_mass_mₑ": 14, "effective_density_of_valence_states_at_300_K_per_cm3": 1.3e+21, "valence_top_at": "zone-boundary point k = (0.5, 0.5, 0)", "distance_to_the_next_valence_band_eV": 0.01}, "ground_state": {"method": "r²SCAN", "program": "dft", "energy_above_hull_meV_per_atom": 45, "magnetic_order": "none"}, "notes_on_the_results": {"notes": ["The remaining notes are on the crystal's structure and ground state.", "The crystal lies 45 meV per atom above another structure of this formula, one from our own calculations in space group Pbcm."], "on_the_method": {"known_error": "We have no test on bands as narrow as its holes', whose masses depend strongly on the functional, and whose real carriers often hop as small polarons."}}, "run_times": {"this_property": ["r²SCAN single point with band energies, 5 runs (14 atoms, 45 k-points): from 16 s (bands at 77 k-points) to 37 s (bands at 320 k-points) on 16 vCPUs (Intel Xeon), summing to 2.4 min.", "r²SCAN single point with band energies (14 atoms, 45 k-points, bands at 1 k-point): 20 s on 4 vCPUs (Intel Xeon).", "BoltzTraP2, band interpolation and Boltzmann transport (14 atoms, 7 bands, 489 irreducible k-points): 7 s on 4 vCPUs (Intel Xeon).", "Together these used 40 vCPU-minutes."]}}